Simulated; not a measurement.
{"formula": "Rb2ScF5", "space_group": "C2/m", "property": "band gap", "method": {"name": "HSE06, without phonons or spin–orbit coupling, but for the values that name the coupling", "program": "dft"}, "notes": ["HSE06's band edges were sought on its k-mesh, at points where the ground state's bands lie at or near their edges, and where its own levels pointed to a narrower gap. So a place that symmetry doesn't fix is usually taken from those bands, and is only rough.", "Coordinates of k are in the reciprocal axes of the conventional cell."], "structure": {"cell": {"a": 13.845, "b": 5.989, "c": 7.643, "beta": 119.1}, "sites": [["Rb", "4i", 0.0239, 0, 0.7535], ["Rb", "4i", 0.3331, 0, 0.7268], ["Sc", "4i", 0.3136, 0, 0.2197], ["F", "4e", 0.25, 0.25, 0], ["F", "4i", 0.1616, 0, 0.1941], ["F", "4i", 0.4415, 0, 0.1674], ["F", "8j", 0.1349, 0.2602, 0.5783]], "relaxed_in": "r²SCAN", "starting_structure": "a guess, made by putting other elements into another crystal's structure, and relaxing or resizing it with learned potentials"}, "values": {"band_gap_eV": 9.21, "gap_type": "indirect", "valence_top_at": "near k = (0.75, 0.46, −0.14)", "conduction_bottom_at": "Γ", "least_direct_gap_eV": 9.25, "least_direct_gap_at": "Γ", "band_gap_with_spin_orbit_eV": 9.21}, "ground_state": {"method": "r²SCAN", "program": "dft", "energy_above_hull_meV_per_atom": 0, "band_gap_eV": 7.45, "magnetic_order": "none"}, "notes_on_the_results": {"notes": ["Spin–orbit coupling doesn't change the gap in r²SCAN on this structure, and so is taken not to change HSE06's."], "on_the_method": {"known_error": "In our tests on 19 halides to which it gave over 6 eV, HSE06 was 2 eV narrower than the measured gap on average."}}, "run_times": {"this_property": ["HSE06 single point with band energies (16 atoms, 30 k-points, bands at 6 k-points): 13 s on 16 vCPUs (AMD EPYC).", "r²SCAN+SOC single point with band energies (16 atoms, 36 k-points, with a search for the band edges over many further k-points): 9 s on 16 vCPUs (AMD EPYC).", "Together these used 5.9 vCPU-minutes.", "Of these, the runs added for a study of the band edges with spin–orbit coupling (methods run: r²SCAN+SOC) used 2.4 vCPU-minutes.", "A calculation may also rest on runs that weren't added for it."]}}